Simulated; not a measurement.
{"formula": "C8H20S2Si2", "space_group": "P-1", "property": "band gap", "method": {"name": "HSE06, without phonons or spin–orbit coupling, but for the values that name the coupling", "program": "dft", "known_error": "In our tests on crystals of molecules or rare-gas atoms, HSE06's gap was 2 to 4.6 eV narrower than our G₀W₀'s and 3.8 narrower than one measured band gap, though 0.3 above one edge of absorption."}, "notes": ["Coordinates of k are in the reciprocal axes of the conventional cell."], "structure": {"cell": {"a": 6.534, "b": 9.775, "c": 10.569, "alpha": 98.57, "beta": 96.42, "gamma": 105.78}, "sites": [["Si", "2i", 0.1424, 0.4202, 0.2482], ["Si", "2i", 0.2412, 0.0051, 0.7523], ["C", "2i", 0.1105, 0.876, 0.595], ["C", "2i", 0.1328, 0.1634, 0.7786], ["C", "2i", 0.1614, 0.626, 0.7773], ["C", "2i", 0.2112, 0.9195, 0.901], ["C", "2i", 0.2418, 0.5777, 0.3856], ["C", "2i", 0.2519, 0.2719, 0.2954], ["C", "2i", 0.2393, 0.4634, 0.0955], ["C", "2i", 0.4687, 0.9324, 0.2641], ["H", "2i", 0.0322, 0.8651, 0.201], ["H", "2i", 0.0474, 0.894, 0.9239], ["H", "2i", 0.1445, 0.9418, 0.5198], ["H", "2i", 0.1377, 0.2175, 0.6951], ["H", "2i", 0.1962, 0.5284, 0.8016], ["H", "2i", 0.195, 0.7942, 0.5779], ["H", "2i", 0.2361, 0.2415, 0.8618], ["H", "2i", 0.173, 0.6647, 0.3684], ["H", "2i", 0.1956, 0.5438, 0.475], ["H", "2i", 0.2235, 0.6417, 0.687], ["H", "2i", 0.1506, 0.3782, 0.0132], ["H", "2i", 0.216, 0.5653, 0.0757], ["H", "2i", 0.2322, 0.182, 0.2157], ["H", "2i", 0.3107, 1.003, 0.9826], ["H", "2i", 0.4175, 0.6211, 0.4002], ["H", "2i", 0.3759, 0.8502, 0.1807], ["H", "2i", 0.4265, 0.3225, 0.3216], ["H", "2i", 0.4108, 0.4729, 0.1], ["H", "2i", 0.398, 0.0218, 0.2744], ["H", "2i", 0.4525, 0.8846, 0.3511], ["S", "2i", 0.1783, 0.2064, 0.4405], ["S", "2i", 0.3177, 0.7676, 0.9111]], "relaxed_in": "r²SCAN+rVV10", "starting_structure": "a measured one from the Crystallography Open Database"}, "values": {"band_gap_eV": 5.34, "gap_type": "indirect", "valence_top_at": "zone-boundary point k = (0.5, 0, −0.5)", "conduction_bottom_at": "Γ", "least_direct_gap_eV": 5.4, "least_direct_gap_at": "zone-boundary point k = (0.5, 0, −0.5)", "band_gap_with_spin_orbit_eV": 5.33}, "ground_state": {"method": "r²SCAN+rVV10", "program": "dft", "energy_above_hull_meV_per_atom": 124, "band_gap_eV": 4.41, "magnetic_order": "none"}, "notes_on_the_results": {"notes": ["The gap with spin–orbit coupling is HSE06's, less the 0.01 eV that the coupling takes from the gap in r²SCAN on this structure."]}, "run_times": {"this_property": ["HSE06 single point with band energies (64 atoms, 12 k-points, bands at 8 k-points): 18 s on 32 vCPUs (AMD EPYC).", "r²SCAN single point, 2 runs (64 atoms): 6 s (16 k-points) and 17 s (72 k-points) on 16 vCPUs (AMD EPYC).", "r²SCAN single point with band energies, 3 runs (64 atoms, 16 k-points): from 16 s (bands at 30 k-points) to 22 s (bands at 87 k-points) on 16 vCPUs, summing to 55 s.", "r²SCAN+SOC single point with band energies (64 atoms, 16 k-points, with a search for the band edges over many further k-points): 30 s on 16 vCPUs (AMD EPYC).", "Together these used 38 vCPU-minutes.", "Of these, the runs added for a study of the band edges with spin–orbit coupling (methods run: r²SCAN, r²SCAN+SOC) used 29 vCPU-minutes.", "A calculation may also rest on runs that weren't added for it."]}}